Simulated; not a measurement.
{"formula": "SrHg2In2", "space_group": "I4/mmm", "property": "plasma frequency and Fermi velocity", "method": {"name": "r²SCAN", "program": "The DFT code and BoltzTraP2 26.3.1", "known_error": "In our tests on 28 metals, its plasma frequencies missed the measured ones by 13% in the median and were mostly too high, most of all in the magnets Fe and FeSn, at 1.7 and 2.6 times the measured."}, "notes": ["BoltzTraP2 interpolated the bands from 338 irreducible k-points. The sums over the Fermi surface are at 300 K, without spin–orbit coupling. The plasma frequency is Drude's, unscreened. All electrons are taken to have one mean free path λ, which isn't calculated. Correlations that make electrons heavier are left out."], "values": {"plasma_frequency_eV": 5.77, "rms_fermi_velocity_1e5_m_per_s": 9.7, "resistivity_times_mean_free_path_1e-16_ohm_m2": 14.7, "lowest_plasma_frequency_eV": 5.05, "highest_plasma_frequency_eV": 6.1, "resistivity_times_mean_free_path_along_best_axis_1e-16_ohm_m2": 13.3, "resistivity_times_mean_free_path_along_worst_axis_1e-16_ohm_m2": 18.8}, "structure": {"cell": {"a": 4.632, "c": 12.716}, "sites": [["Sr", "2a", 0, 0, 0], ["Hg", "4e", 0, 0, 0.3908], ["In", "4d", 0, 0.5, 0.25]], "relaxed_in": "r²SCAN", "starting_structure": "a calculated one from the Materials Project"}, "ground_state": {"method": "r²SCAN", "program": "dft", "energy_above_hull_meV_per_atom": 0, "magnetic_order": "none"}, "notes_on_the_results": {"notes": ["The plasma frequency is 6.10 eV in the ab plane and 5.05 along c, with a root mean square of 5.77. On their own k-mesh, these sums have 0.37 states per eV and atom at the Fermi level.", "The resistivity times λ is 13.3 × 10⁻¹⁶ Ω m² in the ab plane and 18.8 along c, with a harmonic mean of 14.7."]}, "run_times": {"this_property": ["r²SCAN single point with band energies, 2 runs (5 atoms, 400 k-points): 12 s (bands at 65 k-points) and 21 s (bands at 153 k-points) on 4 vCPUs (AMD EPYC).", "r²SCAN single point with band energies, 3 runs (5 atoms, 400 k-points): from 9 s (bands at 338 k-points) to 14 s (bands at 320 k-points) on 16 vCPUs (AMD EPYC), summing to 35 s.", "BoltzTraP2, band interpolation and Boltzmann transport, 3 runs (5 atoms, 3 bands): from 10 s (65 irreducible k-points) to 12 s (153 irreducible k-points) on 4 vCPUs (AMD EPYC), summing to 32 s.", "Together these used 14 vCPU-minutes."]}}